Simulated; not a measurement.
{"material": "amorphous Ga₀.₇Zr₀.₃O₁.₄₁N₀.₁₆ on GaN", "family": "amorphous insulators on GaN and silicon carbide", "design": {"channel": "GaN", "host": "Ga", "guest": "Zr", "share": 0.3, "nitrogen": 0.1}, "what": "band alignment of amorphous Ga₀.₇Zr₀.₃O₁.₄₁N₀.₁₆ on GaN(0001)", "method": "The line-up is the mean of 10 stacks in r²SCAN, and the insulator's edges are the median of 6 vibrating cells in dielectric-dependent PBE0. All were quenched with the learned potential PET-MAD. The channel's edges are HSE06's, with spin–orbit coupling. The code is our DFT code, but for the channel's lattice and spin–orbit shift and the permittivity, which are VASP's. The interfaces are abrupt, with no interlayer. A stack has a gap if r²SCAN gives it over 0.3 eV at its one k-point. The others are averaged in, and the barriers are unsound if they are the majority. The optical permittivity is from r²SCAN in VASP.", "check_against_measurements": {"summary": "Barriers for holes were compared with 18 photoemission values from three groups, mostly of simple oxides on GaN. A change of insulator within one group's values was 0.63 eV off, against 1.03 eV for predicting no change, but among the metal oxides alone it was hardly better than predicting no change. Barriers for electrons failed the same check (1.6 eV off, no better than no change), and oxynitrides, the interface's own dipole and the other properties are unchecked.", "properties": {"barrier for holes": {"bar": "missed, with an error in a change of 0.63 eV, where 0.5 was allowed and predicting no change gives 1.03", "least_change_taken_as_resolved": "0.65 eV"}}, "failed": {"barrier for electrons": "an error in a change of 1.63 eV, against a bar of 0.50 and 1.60 for predicting no change"}}, "known_limit": "Against 12 measured cases on GaN and SiC, ten of this method's conduction edges were within about 0.8 eV, as often high as low. MgO's was about 3 eV too low, and that of an oxide of Al and Ti 1.5 eV too high. So a change in the barrier for electrons between insulators was no better than predicting none.", "caveats": ["By our own rule, a cell is partly crystallised if its cations' strongest Bragg peak is over half a perfect crystal's. Glassy ones have 0.15 to 0.4 of it, and some lie between.", "The hybrid's gaps of these glasses can miss those of real films by about 2 eV either way. Silica's is 9.9 eV against a measured 8.9 (Afanas'ev and Stesmans, 2000), and MgO's barriers on GaN are 2.3 eV for holes and 0.1 for electrons, against a measured 1.2 and 2.8 (Supardan and colleagues, 2019)."], "against_photoemission": "This very pair wasn't compared. In the check's Ga₂O₃ on GaN, the insulator's conduction edge over the channel's valence edge is 0.38 eV below one group's measured value, and the barrier for holes is within 0.1 eV of one group's measured value. Nitrogen moves the valence edge, and this design may miss by another amount.", "percent_of_stacks_with_a_gap": 100.0, "channel_gap_ev": 3.154, "values": {"electron_barrier_ev": 0.926, "hole_barrier_ev": 0.609, "insulator_gap_ev": 4.69, "density_g_cm3": 5.002, "optical_permittivity": 3.871}, "standard_errors_of_sampling": {"electron_barrier_ev": 0.079, "hole_barrier_ev": 0.098, "insulator_gap_ev": 0.111, "density_g_cm3": 0.085, "optical_permittivity": 0.061}, "partly_crystallised_but_counted_with_the_rest": {"stacks": "0 of 10", "cells_of_the_glass": "0 of 6"}, "definitions": "The barrier for holes is the channel's valence edge less the insulator's, and that for electrons is the insulator's conduction edge less the channel's. By our own rule, the glass's valence edge passes over one filled level for every 20 anions, which in oxides usually puts it 0.2 to 0.7 eV under the highest, and with nitrogen can put it further. Its conduction edge passes over up to as many empty levels that are spread over fewer than ten atoms.", "run_times": ["r²SCAN and HSE06 on the channel's crystal in our DFT code (4 atoms): 11 s on 16 vCPUs (Intel Xeon).", "melt, quench and vibrations of the glass with PET-MAD, 6 runs (113 atoms): 1,336 to 2,490 s each on 4 vCPUs (AMD EPYC, Intel Xeon).", "r²SCAN relaxation of the glass in our DFT code, 6 runs (113 atoms): 384 to 1,225 s each on 16 vCPUs (Intel Xeon).", "levels of the glass in our DFT code, once with HSE06 and twice with dielectric-dependent PBE0, 6 runs (113 atoms): 429 to 1,126 s each on 16 vCPUs (Intel Xeon).", "melt and quench of the insulator on the channel with PET-MAD, 10 runs (295 atoms): 810 to 1,778 s each on 16 vCPUs (AMD EPYC, Intel Xeon).", "r²SCAN relaxation of the stack in our DFT code, 10 runs (385 atoms): 361 to 1,089 s each on 16 vCPUs (Intel Xeon)."]}